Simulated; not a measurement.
{"formula": "P2Te2O9", "space_group": "Cc", "property": "point defect", "of": {"defect": "F on O's site", "site": ["O", "4a", 0.0736, 0.0934, 0.1651]}, "method": {"name": "HSE06 supercell at one k-point, with the atoms held where r²SCAN left them after a search in PBEsol, and corrected for its size", "program": "VASP 6.6.1, with our DFT code for the band gap and the permittivities, and pydefect 0.10.1 for the correction", "known_error": "Twenty donors' levels were 0.13 eV from measured ones on average, but the eight deeper than 0.1 eV were 0.3 off and the worst 1.2."}, "notes": ["A charge more negative than −1 would be unusual for this defect, and isn't counted. Its last electrons may be trapped on the host's atoms beside it.", "Only the nearest neighbours are listed, so longer bonds may be left out.", "The remaining notes are on the crystal's structure and ground state.", "The gap in r²SCAN is typically 20 to 30% too narrow, by our tests.", "With spin–orbit coupling a gap in r²SCAN is usually too narrow, so it needn't be nearer the real one than the gap without."], "caution": "Some of these results are doubtful; see the notes after them.", "structure": {"cell": {"a": 5.373, "b": 13.675, "c": 9.606, "beta": 103.4}, "sites": [["P", "4a", 0, 0.0971, 0], ["P", "4a", 0.0588, 0.1832, 0.5913], ["Te", "4a", 0.0252, 0.4697, 0.0574], ["Te", "4a", 0.256, 0.2104, 0.2947], ["O", "4a", 0.0051, 0.2039, 0.9519], ["O", "4a", 0.0103, 0.1909, 0.4268], ["O", "4a", 0.0411, 0.2831, 0.6618], ["O", "4a", 0.0736, 0.0934, 0.1651], ["O", "4a", 0.1932, 0.0352, 0.9415], ["O", "4a", 0.2297, 0.4455, 0.4416], ["O", "4a", 0.3296, 0.1407, 0.6469], ["O", "4a", 0.3566, 0.3842, 0.1314], ["O", "4a", 0.4754, 0.1082, 0.3872]], "relaxed_in": "r²SCAN", "starting_structure": "a measured one from the Crystallography Open Database"}, "values": {"host_band_gap_eV": 5.07, "stable_charges": [1, 0, -1], "further_charges_may_be_stable": true, "transition_levels": [{"charges": "+1/0", "above_valence_band_eV": 3.87, "below_conduction_band_eV": 1.2}, {"charges": "0/-1", "above_valence_band_eV": 4.0, "below_conduction_band_eV": 1.07}]}, "ground_state": {"method": "r²SCAN", "program": "our DFT code", "energy_above_hull_meV_per_atom": 0, "magnetic_order": "none"}, "notes_on_the_results": {"notes": ["Charges from +1 to −3 were calculated, in a supercell of 78 atoms whose images lie 10.6 Å apart. There, at one mean-value k-point, away from Γ, VASP relaxed 20 defect structures with PBEsol, and then, with r²SCAN, the best at each charge that the defect held. A relaxation stops, often at its first step in the second functional, once it is predicted to gain under 4 meV more in the first or 8 meV in the second, and that gain is counted. One that runs out of steps may have up to 50 meV left. The size correction (after Kumagai and Oba) uses a static permittivity of 12.9 to 19.0 by axis. Of three sites it is on the one that is lowest at a charge of +1, by 0.14 and 0.23 eV in PBEsol. Its other charges were started only there, and on another site its levels may differ. Of the nine sites that O has, only three were calculated.", "VASP then ran HSE06 on five of the defect's structures and on the perfect cell, with the atoms held. Those are the states that were stable in r²SCAN or might become so, and the hybrid hasn't tested any other charge. The valence-band top is the perfect cell's highest level, moved by r²SCAN's step from its k-point to the true top, and the gap of 5.1 eV is HSE06's by our DFT code. These values leave out spin–orbit coupling, which narrows the ground state's gap by 0.14 eV.", "The study in r²SCAN has these doubts. At a charge of −3, but for the move of the conduction-band bottom to HSE06's, electrons are bound hardly more deeply than in the perfect crystal, if at all, and may lie on the host. So that charge isn't counted. Whether a charge more negative than −1 is stable isn't known, since that turns on an energy that this method can't give. The hybrid ran only on its structures, so a level beside a charge of −3 isn't settled here either.", "As the Fermi level rises through the gap, the defect's charge seems to go from +1 to 0, then −1, then −3. (+1/0) lies 3.87 eV above the valence-band top and 1.20 eV below the conduction-band bottom. (0/−1) lies 4.00 eV above the valence-band top and 1.07 eV below the conduction-band bottom. (−1/−3) isn't settled, and came out 4.06 eV above the valence-band top and 1.01 eV below the conduction-band bottom. It takes more than one electron at once (negative U), and there the charge −2 lies 0.33 eV higher.", "Counting from the valence-band top, the study from r²SCAN's energies, in the same gap, has (+1/0) at 3.77 eV; (0/−1) at 3.80 eV; (−1/−3) at 3.97 eV. Not all of that study's levels are settled.", "At a charge of +1, it has 1 P at 1.60 Å, where O had 1 P at 1.54 Å and 1 Te at 2.12 Å (of which 1 Te is now 2.63 Å away), and lies 0.3 Å off the site. At a charge of 0, with one unpaired electron and 69% of the atoms' spin on one Te, it has 1 P at 1.58 Å, where O had 1 P at 1.54 Å and 1 Te at 2.12 Å (of which 1 Te is now 2.81 Å away), and lies 0.6 Å off the site. At a charge of −1, it has 1 Te at 1.97 Å, where O had 1 P at 1.54 Å and 1 Te at 2.12 Å (of which 1 P is now 2.77 Å away), and lies 1.5 Å off the site. At a charge of −3, it has 1 Te at 2.00 Å, where O had 1 P at 1.54 Å and 1 Te at 2.12 Å (of which 1 P is now 2.76 Å away), and lies 1.3 Å off the site, and one Te atom has moved 1.1 Å towards the defect's site.", "At a charge of −3 at least one starting structure didn't settle, or rearranged the whole cell, and is left out.", "The charge 0 is stable by only 0.06 eV, which is within this method's error, so it may not be stable at all. In the study in r²SCAN, the last electron at a charge of −1 is bound hardly more deeply, if at all, than one that traps itself in the perfect crystal, which gains 1.18 eV with its self-interaction avoided. So it may belong or pass to the host, and that charge may not be stable. HSE06 often makes so wide a gap too narrow, by a few tenths of an eV or, in the widest, by over 2 eV, so levels may lie further from one edge or both than is given, and one just inside the true gap may be missed."]}, "run_times": {"this_property": ["Our DFT code, r²SCAN single point (26 atoms, 30 k-points): 17 s on 4 vCPUs (AMD EPYC).", "Our DFT code, HSE06 single point with band energies (26 atoms, 20 k-points, bands at 2 k-points): 90 s on 16 vCPUs (AMD EPYC).", "Our DFT code, r²SCAN single point with band energies (26 atoms, 75 k-points, bands at 4 k-points): 15 s on 16 vCPUs (AMD EPYC).", "Our DFT code, r²SCAN DFPT Γ-point phonons, permittivity and Born charges with their ground state (26 atoms, 30 k-points, further k-points of its own for the field's response): 74 s on 16 vCPUs (AMD EPYC).", "pydefect, finite-size charge corrections, 25 runs: 2 to 4 s each on 4 vCPUs, summing to 62 s.", "Its runs, timed or not, include those on the perfect crystal, and the semilocal search for the defect's structures."]}}